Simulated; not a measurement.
{"property": "core-level binding energies and their shifts (XPS)", "surface": "hydroxylated monoclinic HfO₂(001), with 7.6 bridging OH per nm²", "species": "Hhfac (hexafluoroacetylacetone (enol)), after a reaction on the surface. It is split into C5HF6O2 (bonded to the surface's Hf) and H (bonded to the surface's O). Within the adsorbate 1 O–H bond opened.", "structure_from": "r²SCAN+rVV10 in our DFT code relaxed it, after a search with a learned potential. That search was for the whole adsorbate and met this product on the way, so other products may lie lower, and the barrier to it wasn't calculated. In that functional it lies at -1.64 eV from the clean slab and the free adsorbate.", "series": ["Core levels of the products of the adsorption of Hhfac on hydroxylated HfO₂, changing its form and face", "Core levels of the products of the adsorption of Hhfac on monoclinic HfO₂(001), changing how the surface is ended"], "slab": "The slab was cut from the bulk crystal, with 4 trilayers, of which the lowest is held. Water was split on it, at places that were sought with the learned potential PET-MAD and ranked in r²SCAN+rVV10. Its back has the same ending, which is held too. Here its cell has 18 H, 74 O, 32 Hf, 5 C and 6 F in all, on 1.06 nm², which makes 0.95 of the added species per nm².", "definition": "A binding energy is the energy that takes one electron out of that atom's core shell, with the other electrons relaxed and the nuclei held, as in the main line of an X-ray photoelectron spectrum (XPS). It counts from the clean face's vacuum level, with the substrate's own lines held where they are on the clean face, as spectra are aligned in practice. A measured spectrum counts from the sample's Fermi level, and so lies several eV lower, so it's the distances between the lines here, the substrate's included, that compare with one. A shift is this line less the other, so that a positive one is a higher binding energy. Its initial-state part is the change in the depth of the shell's Kohn–Sham level without a hole, and its final-state part is the rest, which is negative where the hole is better screened. Satellites, multiplets and vibrations are left out.", "method": "Plane-wave PAW DFT in VASP 6.6.1, in r²SCAN, HSE06 and PBEsol, all on that one structure, with a cutoff of 450 eV, real-space projectors, Gaussian smearing of 0.05 eV, the Γ point, and the Coulomb kernel cut off across the vacuum. The PAW files are H, O, Hf_sv_GW, C and F. Each energy is the difference of two self-consistent total energies, with and without the hole (ΔSCF). The hole is spherical and has no spin, and the rest of the core is frozen. The runs have no spin. The electron leaves the slab. Our own classical correction turns the thin slab, with a hole in every cell, into a thick solid with one hole. It treats the hole as a charge in a layered dielectric (after Komsa and Pasquarello, Phys. Rev. Lett. 110, 095505, 2013), whose permittivity is the slab's own answer to a field in r²SCAN. With a hole the bands' fillings are held, with few or no empty bands, so VASP's warnings of too few bands and of their order are expected. The energy is minimised until a step gains under 3 meV, or for at most 16 steps (twice, if those still gain over 30), in PBEsol from the ground state's orbitals, and then in each other functional from the last one's. That aims at the state which grows out of the ground state, though where the hole pulls an empty level down, electrons can drift into it. Charges are Bader's, from critic2, and count the hole's own. They're only a rough guide to a shift, since a hole makes its atom's basin swell, and the border between two atoms of one element moves easily. So a species' gain of Bader electrons overstates what the hole draws from the slab, most of all where its atom is bonded to the surface. A bond here is a distance within about 0.4 Å of the sum of two covalent radii.", "scale": "The calculation gives only differences, so each functional is made to match one measured line of each element, which no shift depends on: O 1s at 539.9 eV in H2O gas (as given by Ozaki et al., 2016); F 1s at 694.31 eV in HF gas (as given by Beach, 1985); C 1s at 290.84 eV in CH4 gas (as given by Wang and Chong, 2025); Hf 4f7/2 at 14.2 eV from the Fermi level in hafnium (as given by the X-Ray Data Booklet), with HSE06 made to match r²SCAN on HfCl4 gas instead. ", "known_errors": "Our lab check was on OH, water and small molecules on oxides, half of them on TiO₂. r²SCAN missed 14 measured shifts between two lines of one element in one sample by 0.30 eV on average, or 11% of their mean size (HSE06 by 0.31 eV and PBEsol by 0.29 eV), and by 1.1 at most, and had the right sign in 14 of the 14 of 0.2 eV or more. It missed 4 distances between lines of unlike elements by 0.34 eV on average, or 0.16% (HSE06 by 0.26 eV and PBEsol by 0.53 eV), and by 0.5 at most. That met our own marks. It had no case like this one, with such a species on this sort of substrate, so these values' errors may be larger. A transition metal's own line in a compound is less sure: r²SCAN missed 6 measured shifts of Ti, Cr, Fe and Co between gases by 0.45 eV on average, or 18% (HSE06 by 0.30 eV). The scale of Hf is set in a metallic crystal, and carries over to other materials less well. On such scales r²SCAN's binding energies of gases were off from measurements by -0.1 to +0.1 eV for Sn, -1.2 to -0.3 eV for Ti, -1.1 to -0.3 eV for Cr, +0.3 to +0.4 eV for Fe and +0.2 to +0.9 eV for Co (at most 0.3%), and no other element was tested. A distance between such a line and another element's has that error too, and shifts between like compounds should be surer. On the molecules by which we chose the PAW files, r²SCAN's shifts differed on average from those of all-electron PySCF, whose whole core relaxes, by 0.03 eV for O (2%; 8 molecules; 0.05 eV in the final-state part alone), 0.03 eV for F (3%; 8 molecules; 0.01 eV in the final-state part alone), 0.05 eV for C (1%; 10 molecules; 0.03 eV in the final-state part alone) and 0.04 eV for Hf (2%; 3 molecules; 0.25 eV in the final-state part alone). In tests on a few insulators and semiconductors, a line moved by 0.03 eV on average and 0.16 at most with the holes twice as far apart, at the same coverage (21 holes, in PBEsol); by 0.03 eV on average and 0.10 at most with a thicker slab (9 holes, in PBEsol); by 0.01 eV on average and 0.08 at most with a finer k-mesh (15 holes, in PBEsol); by 0.03 eV on average and 0.13 at most with a cutoff of 600 eV and exact projectors (9 holes, in r²SCAN). Between our thin slabs of one compound, the distance of the substrate's own lines from each other varies by up to about 0.4 eV (0.7 in SrTiO₃). No shift of a surface species from a free molecule was checked against measurements, and such a one also has the error of the face's vacuum level. The lines are for this coverage, and include the field of the species in the other cells. In three PBEsol tests outside metals, a quarter of the coverage moved a line by 0.14 to 0.37 eV, or 14 to 27% of the species' change to the vacuum level. A line also depends on its structure: bonds 0.02 Å shorter moved one molecule's Hf 4f by 0.22 eV.", "substrate": {"about": "Its own lines are of a hole on one atom near the clean slab's middle, which is only 5 Å under its outermost atoms, moved by their initial-state shifts to the mean of that element's atoms there.", "binding_energy_eV": {"Hf 4f7/2": {"r²SCAN": 21.39, "HSE06": 21.39, "PBEsol": 21.0}, "O 1s": {"r²SCAN": 535.3, "HSE06": 535.31, "PBEsol": 535.4}}, "standard_deviation_of_those_atoms'_levels_in_r²SCAN_eV": {"Hf": 0.03, "O": 0.16}, "electronic_permittivity_in_the_slab's_middle_in_r²SCAN": 4.3, "change_of_the_vacuum_level_from_the_clean_face's_in_r²SCAN_eV": 0.35}, "lines": [{"line": "O 1s", "atom": "O1", "which_is": "O in C5HF6O2, bonded to C, and to Hf of the surface", "atoms_like_it_with_itself": 1, "bond_lengths_ang": {"C": [1.26], "surface Hf": [2.21]}, "height_over_the_clean_face's_outermost_heavy_atom_ang": 1.0, "binding_energy_eV": {"r²SCAN": 537.04, "HSE06": 536.97, "PBEsol": 537.04}, "shifts": [{"from": "the substrate's own line", "eV": {"r²SCAN": 1.73, "HSE06": 1.66, "PBEsol": 1.64}, "initial-state_part_in_r²SCAN_eV": 0.99, "final-state_part_in_r²SCAN_eV": 0.74}, {"from": "free Hhfac's O bonded to C", "eV": {"r²SCAN": -1.87, "HSE06": -1.94, "PBEsol": -1.9}, "initial-state_part_in_r²SCAN_eV": -0.59, "final-state_part_in_r²SCAN_eV": -1.28}], "in_r²SCAN": {"bader_charge_without_and_with_the_hole_e": [-1.23, -0.73], "species'_gain_of_bader_electrons_with_the_hole": 0.13, "correction_for_the_hole's_images_already_included_eV": 3.56}}, {"line": "F 1s", "atom": "F2", "which_is": "F in C5HF6O2, bonded to C", "atoms_like_it_with_itself": 6, "bond_lengths_ang": {"C": [1.34]}, "height_over_the_clean_face's_outermost_heavy_atom_ang": 5.6, "binding_energy_eV": {"r²SCAN": 693.22, "HSE06": 693.31, "PBEsol": 693.16}, "shifts": [{"from": "free Hhfac's F bonded to C (the mean of 6 such atoms, at 694.49 eV in r²SCAN, which lie from 694.41 to 694.63)", "eV": {"r²SCAN": -1.27, "HSE06": -1.22, "PBEsol": -1.29}, "initial-state_part_in_r²SCAN_eV": -0.52, "final-state_part_in_r²SCAN_eV": -0.75}], "in_r²SCAN": {"bader_charge_without_and_with_the_hole_e": [-0.67, 0.07], "species'_gain_of_bader_electrons_with_the_hole": 0.09, "range_of_the_like_atoms'_initial-state_shifts_from_this_one_eV": [-0.09, 0.21], "correction_for_the_hole's_images_already_included_eV": 4.06}}, {"line": "C 1s", "atom": "C3", "which_is": "C in C5HF6O2, bonded to O and 2 C", "atoms_like_it_with_itself": 2, "bond_lengths_ang": {"O": [1.24], "C": [1.41, 1.54]}, "height_over_the_clean_face's_outermost_heavy_atom_ang": 3.2, "doubt": "Its energy was slow to settle, probably as electrons drifted into a level that the hole pulls down. So every functional's value may include some or all of that transfer, and a measured line may be split, or lie higher. ", "binding_energy_eV": {"r²SCAN": 292.54, "HSE06": 292.83, "PBEsol": 292.42}, "shifts": [{"from": "free Hhfac's C bonded to O and 2 C (the mean of 2 such atoms, at 294.40 eV in r²SCAN, which lie from 294.33 to 294.47)", "eV": {"r²SCAN": -1.86, "HSE06": -1.78, "PBEsol": -1.89}, "initial-state_part_in_r²SCAN_eV": -0.64, "final-state_part_in_r²SCAN_eV": -1.22}], "in_r²SCAN": {"bader_charge_without_and_with_the_hole_e": [0.95, -0.23], "species'_gain_of_bader_electrons_with_the_hole": 0.16, "range_of_the_like_atoms'_initial-state_shifts_from_this_one_eV": [0.0, 0.12], "correction_for_the_hole's_images_already_included_eV": 3.7}}, {"line": "O 1s", "atom": "O4", "which_is": "O in C5HF6O2, bonded to C", "atoms_like_it_with_itself": 1, "bond_lengths_ang": {"C": [1.24]}, "hydrogen_bonds": ["accepted from O, 1.66 Å from the H", "accepted from O, 1.88 Å from the H"], "height_over_the_clean_face's_outermost_heavy_atom_ang": 2.1, "binding_energy_eV": {"r²SCAN": 536.91, "HSE06": 536.89, "PBEsol": 536.93}, "shifts": [{"from": "the substrate's own line", "eV": {"r²SCAN": 1.61, "HSE06": 1.58, "PBEsol": 1.52}, "initial-state_part_in_r²SCAN_eV": 0.82, "final-state_part_in_r²SCAN_eV": 0.79}, {"from": "free Hhfac's O bonded to C", "eV": {"r²SCAN": -2.0, "HSE06": -2.03, "PBEsol": -2.02}, "initial-state_part_in_r²SCAN_eV": -0.76, "final-state_part_in_r²SCAN_eV": -1.24}], "in_r²SCAN": {"bader_charge_without_and_with_the_hole_e": [-1.19, -0.72], "species'_gain_of_bader_electrons_with_the_hole": 0.13, "correction_for_the_hole's_images_already_included_eV": 3.65}}, {"line": "C 1s", "atom": "C5", "which_is": "C in C5HF6O2, bonded to 3 F and C", "atoms_like_it_with_itself": 2, "bond_lengths_ang": {"F": [1.34, 1.34, 1.34], "C": [1.54]}, "height_over_the_clean_face's_outermost_heavy_atom_ang": 4.5, "binding_energy_eV": {"r²SCAN": 297.31, "HSE06": 297.62, "PBEsol": 297.08}, "shifts": [{"from": "free Hhfac's C bonded to 3 F and C (the mean of 2 such atoms, at 298.93 eV in r²SCAN, which lie from 298.76 to 299.11)", "eV": {"r²SCAN": -1.62, "HSE06": -1.58, "PBEsol": -1.64}, "initial-state_part_in_r²SCAN_eV": -0.69, "final-state_part_in_r²SCAN_eV": -0.93}], "in_r²SCAN": {"bader_charge_without_and_with_the_hole_e": [1.85, 0.9], "species'_gain_of_bader_electrons_with_the_hole": 0.1, "range_of_the_like_atoms'_initial-state_shifts_from_this_one_eV": [0.0, 0.22], "correction_for_the_hole's_images_already_included_eV": 3.94}}, {"line": "C 1s", "atom": "C6", "which_is": "C in C5HF6O2, bonded to H and 2 C", "atoms_like_it_with_itself": 1, "bond_lengths_ang": {"H": [1.08], "C": [1.39, 1.41]}, "height_over_the_clean_face's_outermost_heavy_atom_ang": 3.3, "binding_energy_eV": {"r²SCAN": 289.82, "HSE06": 289.87, "PBEsol": 289.82}, "shifts": [{"from": "free Hhfac's C bonded to H and 2 C", "eV": {"r²SCAN": -1.97, "HSE06": -1.97, "PBEsol": -1.98}, "initial-state_part_in_r²SCAN_eV": -0.8, "final-state_part_in_r²SCAN_eV": -1.17}], "in_r²SCAN": {"bader_charge_without_and_with_the_hole_e": [0.0, -1.23], "species'_gain_of_bader_electrons_with_the_hole": 0.11, "correction_for_the_hole's_images_already_included_eV": 3.74}}, {"line": "Hf 4f7/2", "atom": "Hf7", "which_is": "surface Hf bonded to 6 O, and to O of the species", "atoms_like_it_with_itself": 1, "bond_lengths_ang": {"O": [2.05, 2.11, 2.11, 2.14, 2.14, 2.26], "species O": [2.21]}, "height_over_the_clean_face's_outermost_heavy_atom_ang": -1.1, "binding_energy_eV": {"r²SCAN": 21.85, "HSE06": 21.89, "PBEsol": 21.42}, "shifts": [{"from": "the substrate's own line", "eV": {"r²SCAN": 0.46, "HSE06": 0.5, "PBEsol": 0.42}, "initial-state_part_in_r²SCAN_eV": 0.31, "final-state_part_in_r²SCAN_eV": 0.15}], "in_r²SCAN": {"bader_charge_without_and_with_the_hole_e": [2.69, 2.84], "correction_for_the_hole's_images_already_included_eV": 3.18}}, {"line": "O 1s", "atom": "O8", "which_is": "surface O bonded to H and 2 Hf", "atoms_like_it_with_itself": 1, "bond_lengths_ang": {"H": [0.99], "Hf": [2.13, 2.14]}, "hydrogen_bonds": ["accepted from O, 1.77 Å from the H", "donated to O, 1.66 Å from the H"], "height_over_the_clean_face's_outermost_heavy_atom_ang": -0.2, "binding_energy_eV": {"r²SCAN": 536.53, "HSE06": 536.56, "PBEsol": 536.54}, "shifts": [{"from": "the substrate's own line", "eV": {"r²SCAN": 1.22, "HSE06": 1.25, "PBEsol": 1.13}, "initial-state_part_in_r²SCAN_eV": 0.43, "final-state_part_in_r²SCAN_eV": 0.79}], "in_r²SCAN": {"bader_charge_without_and_with_the_hole_e": [-1.37, -0.85], "correction_for_the_hole's_images_already_included_eV": 3.27}}], "agreement_of_the_functionals": {"shifts_whose_sign_they_agree_on": 10, "shifts_whose_sign_they_disagree_on": 0, "their_mean_span": "0.07 eV, or 5% of the shifts' mean size"}, "clean_face's_top_atoms'_binding_energies_in_r²SCAN_eV": ["O bonded to H and 2 Hf, 0.0 Å deep: 536.45", "Hf bonded to 6 O, 1.2 Å deep: 21.38", "Hf bonded to 7 O, 1.5 Å deep: 21.54", "O bonded to 2 Hf, 0.3 Å deep: 534.67", "O bonded to 3 Hf, 1.7 Å deep: 535.20", "O bonded to 4 Hf, 2.8 Å deep: 535.68", "O bonded to H and 2 Hf, 0.7 Å deep: 536.60"], "structure": {"about": "In Å, with z along the outward normal. The atoms with lines are numbered, and the rest of the species and the slab's nearest atoms follow.", "cell_ang": [[10.179, 0.0, 0.0], [0.0, 10.368, 0.0], [0.0, 0.0, 27.0]], "atoms": ["O1 0.00 0.00 0.00", "F2 -1.70 1.30 4.57", "C3 -1.63 1.21 2.15", "O4 -2.14 1.65 1.11", "C5 -2.19 1.84 3.44", "C6 -0.64 0.22 2.29", "Hf7 -0.59 -0.53 -2.07", "O8 -2.29 0.48 -1.24", "C 0.06 -0.32 1.22", "F -3.53 1.72 3.48", "F -1.90 3.15 3.46", "C 1.08 -1.43 1.56", "F 0.79 -2.55 0.86", "F 2.31 -1.04 1.21", "F 1.10 -1.76 2.85", "H -0.39 -0.12 3.28", "H -2.13 0.78 -0.30", "H -3.34 -0.94 -1.28", "H -1.51 2.80 -0.23", "O 0.59 1.02 -2.72", "O -1.17 -1.95 -3.50", "O 1.24 -1.55 -1.87", "Hf -2.78 2.07 -2.56", "O -1.52 -2.12 -0.99", "H -1.06 -2.72 -0.39", "O -1.70 0.54 -3.73", "H 1.79 -1.01 -1.27", "O -1.42 2.97 -1.18", "O -3.95 -1.57 -1.72", "O -4.51 1.01 -2.78", "O 3.60 -2.12 -1.07", "H 4.09 -2.72 -0.50", "O 3.11 0.55 -1.29", "Hf -2.70 -3.19 -2.46", "Hf -0.11 1.63 -4.71", "Hf -2.32 -0.98 -5.14"]}, "run_times": ["the ground state of a slab in VASP, in PBEsol and then r²SCAN and then HSE06, with its answer to a field (135 atoms): 2,720 s on 16 vCPUs (Intel Xeon).", "a core hole of a slab in VASP, in PBEsol and then r²SCAN and then HSE06, 8 runs (135 atoms): 1,567 to 2,352 s each on 16 vCPUs (AMD EPYC, Intel Xeon)."]}